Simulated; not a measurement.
{"formula": "Lu2CBr2", "space_group": "P-3m1", "property": "band gap", "method": {"name": "HSE06, without phonons or spin–orbit coupling, but for the values that name the coupling", "program": "dft", "known_error": "In our tests on 150 semiconductors to which it gave 1 to 4 eV, HSE06 missed the measured gap by 0.3 eV on average, and was up to about 1 eV too narrow in ionic ones."}, "notes": ["In our tests on 16 gaps under 4 eV, HSE06 with the coupling was 0.2 eV narrower than measured on average, and it can be 1 eV narrower in an ionic crystal."], "values": {"band_gap_eV": 1.57, "gap_type": "indirect", "valence_top_at": "Γ", "conduction_bottom_at": "M", "least_direct_gap_eV": 1.81, "least_direct_gap_at": "M", "band_gap_with_spin_orbit_eV": 1.52}, "structure": {"cell": {"a": 3.638, "c": 9.592}, "sites": [["Lu", "2d", "1/3", "2/3", 0.1331], ["C", "1a", 0, 0, 0], ["Br", "2d", "1/3", "2/3", 0.6694]], "relaxed_in": "r²SCAN+rVV10", "starting_structure": "a calculated one from the Alexandria database"}, "ground_state": {"method": "r²SCAN+rVV10", "program": "dft", "energy_above_hull_meV_per_atom": 0, "band_gap_eV": 1.08, "magnetic_order": "none"}, "notes_on_the_results": {"notes": ["The gap with spin–orbit coupling is HSE06's, less the 0.05 eV that the coupling takes from the gap in r²SCAN on this structure."]}, "run_times": {"this_property": ["HSE06 single point with band energies (5 atoms, 144 k-points, bands at 4 k-points): 15 s on 16 vCPUs (AMD EPYC).", "r²SCAN single point, 2 runs (5 atoms): 6 s (144 k-points) and 13 s (400 k-points) on 4 vCPUs (Intel Xeon).", "r²SCAN single point with band energies, 3 runs (5 atoms, 144 k-points): from 6 s (bands at 15 k-points) to 12 s (bands at 99 k-points) on 4 vCPUs (Intel Xeon), summing to 27 s.", "r²SCAN+SOC single point with band energies (5 atoms, 144 k-points, with a search for the band edges over many further k-points): 13 s on 16 vCPUs (Intel Xeon).", "Together these used 11 vCPU-minutes.", "Of these, the runs added for a study of the band edges with spin–orbit coupling (methods run: r²SCAN, r²SCAN+SOC) used 6.5 vCPU-minutes.", "A calculation may also rest on runs that weren't added for it."]}}